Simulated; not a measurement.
{"formula": "Mg2P2Se6", "space_group": "R-3", "property": "quasiparticle band gap", "method": {"name": "G₀W₀ from r²SCAN, without phonons or spin–orbit coupling, but for the values that name the coupling", "program": "dft", "known_error": "In our tests on 44 semiconductors without heavy atoms, none an oxide, G₀W₀ from r²SCAN missed the measured band gap by 0.15 eV on average, and was more often too wide."}, "notes": ["For the gap with spin–orbit coupling, each band edge is moved as the coupling moves it in r²SCAN.", "Excitons absorb light below this gap: by some tens of meV in a covalent semiconductor, by up to several tenths of an eV in an oxide, and by 1 to 4 eV where molecular ions or separate groups, such as NO₂⁻ or VO₄³⁻, hold them.", "The DFT code gives the quasiparticle levels, and our own scripts extrapolate them in plane waves and k-points and interpolate them onto a denser mesh of k-points.", "Coordinates of k are in the reciprocal axes of the conventional cell."], "values": {"band_gap_eV": 3.61, "gap_type": "direct", "valence_top_at": "near k = (0.66, −0.33, 0.53)", "conduction_bottom_at": "near k = (0.66, −0.33, 0.53)", "least_direct_gap_eV": 3.61, "numerical_error_eV": 0.06, "quasiparticle_weight_at_valence_top": 0.78, "quasiparticle_weight_at_conduction_bottom": 0.79, "gap_between_the_same_states_in_r²SCAN_eV": 2.46, "gap_between_the_same_states_with_bare_exchange_eV": 8.9, "band_gap_with_spin_orbit_eV": 3.6, "valence_top_with_spin_orbit_at": "near k = (0.33, 0.33, 0.37)", "conduction_bottom_with_spin_orbit_at": "near k = (0.33, 0.33, 0.37)", "least_direct_gap_with_spin_orbit_eV": 3.6}, "structure": {"cell": {"a": 6.394, "c": 20.234}, "sites": [["Mg", "6c", 0, 0, 0.1678], ["P", "6c", 0, 0, 0.4451], ["Se", "18f", 0.0016, 0.3384, 0.2514]], "relaxed_in": "r²SCAN+rVV10", "starting_structure": "a measured one from the Crystallography Open Database"}, "ground_state": {"method": "r²SCAN+rVV10", "program": "dft", "energy_above_hull_meV_per_atom": 0, "band_gap_eV": 2.44, "magnetic_order": "none"}, "notes_on_the_results": {"notes": ["G₀W₀ starts from r²SCAN without rVV10, whose gap on this structure is 2.46 eV.", "On 32 k-points, with the screening and the empty bands cut off at 100 eV, G₀W₀'s gap is an unconverged 3.45 eV. Extrapolating the mesh, from 16 and 32 points, changes that by +0.01 eV. Extrapolating the basis, by runs with harder PAW files and cutoffs of up to 260 eV on a coarser mesh, and by a remainder that is fitted to higher cutoffs in small cells, changes it by +0.15 eV. An edge lies between the mesh's points, where the correction is interpolated. The numerical error is about ±0.06 eV, mostly from the basis.", "Spin–orbit coupling changes r²SCAN's gap by under 0.02 eV."]}, "run_times": {"this_property": ["G₀W₀@r²SCAN quasiparticle energies with their ground state, 4 runs (10 atoms): from 5 s (4 k-points, 605 bands, 100 eV screening cutoff) to 14 s (4 k-points, 1,212 bands, 165 eV screening cutoff) on 4 vCPUs (AMD EPYC), summing to 36 s.", "G₀W₀@r²SCAN quasiparticle energies with their ground state, 2 runs (10 atoms): 10 s (32 k-points, 605 bands, 100 eV screening cutoff) and 16 s (4 k-points, 2,336 bands, 260 eV screening cutoff) on 16 vCPUs (AMD EPYC).", "r²SCAN+rVV10 single point with band energies, 2 runs (10 atoms, 50 k-points): 6 s (bands at 4 k-points) and 7 s (bands at 5 k-points) on 4 vCPUs.", "r²SCAN single point, 2 runs (10 atoms): 6 s (50 k-points) and 24 s (196 k-points) on 4 vCPUs (Intel Xeon).", "r²SCAN single point with band energies, 4 runs (10 atoms, 50 k-points): from 4 s (bands at 5 k-points) to 22 s (bands at 65 k-points) on 4 vCPUs, summing to 42 s.", "r²SCAN+SOC single point with band energies (10 atoms, 50 k-points, with a search for the band edges over many further k-points): 79 s on 4 vCPUs (Intel Xeon Platinum 8259CL).", "Together these used 20 vCPU-minutes."]}}